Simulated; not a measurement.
{"formula": "MnTe2S6", "space_group": "C2/m", "property": "surface energy and band edges", "of": {"face": "(1 0 -1)", "termination": "half a plane of S, with half a plane of Te at 0.61 Å, half a plane of S at 1.53 Å, half a plane of Mn at 2.14 Å, half a plane of S at 2.74 Å, half a plane of Te at 3.66 Å, half a plane of S at 4.27 Å and S at 4.68 Å beneath it as cut"}, "method": {"name": "r²SCAN+rVV10 on a slab, with HSE06 for the band edges that are marked so", "program": "dft", "known_error": "Magnets with a gap are untested, and on ten faces of other crystals ionisation energies were on average 0.8 eV too low in r²SCAN and 0.4 eV off in HSE06, and up to 1.7 and 1.1 too low."}, "notes": ["The slab was started in the crystal's magnetic order, and no other was tried at the face.", "Layers, chains or molecules can stay where the learned potential left them, with forces under the limit, so the outer atoms' moves are unsure.", "The moments are sizes, for each element's outermost atoms, however deep those lie. Each is within a sphere whose radius is about 0.4 of its atom's shortest bond, so a change in that bond at the face changes the value by that alone.", "The cut isn't flat, but goes round some atoms.", "The cut breaks only long contacts, 4.5 Te–S (3.02 Å) per nm², for the two new faces together.", "The slab's atoms weren't shaken in DFT, so any distortion that orders the orbitals at the face may have been missed. In our tests with a U on six faces whose ions have a choice of orbitals, shaking lowered two surface energies, by 12 and 23%.", "The slab is bare and stoichiometric. A learned potential (PET-OMat) chose its cut and starting positions, from which r²SCAN+rVV10 relaxed it, with its middle held. A reconstruction may have been missed.", "The values leave out spin–orbit coupling.", "The remaining notes are on the crystal's structure and ground state.", "r²SCAN+rVV10 can choose the wrong magnetic order, or give one to a crystal that really has none."], "caution": "The crystal's structure or ground state is in some doubt; see the notes after the results.", "values": {"surface_energy_J_per_m2": 0.24, "ionisation_energy_eV": 5.25, "electron_affinity_eV": 5.11, "ionisation_energy_hse06_eV": 5.41, "electron_affinity_hse06_eV": 5.17, "gap_at_face_eV": 0.14, "tensile_surface_stress_averaged_over_directions_N_per_m": 0.2, "outer_atoms_move_out_from_slab_middle_A": {"S": 0.0}, "moment_within_spheres_of_topmost_atoms_μB": {"Mn": 2.89}, "their_moment_within_spheres_in_the_crystal_μB": {"Mn": 2.93}}, "structure": {"cell": {"a": 11.765, "b": 3.617, "c": 10.646, "beta": 114.26}, "sites": [["Mn", "2a", 0, 0, 0], ["Te", "4i", 0.3439, 0, 0.6807], ["S", "4i", 0.0247, 0, 0.7966], ["S", "4i", 0.3275, 0, 0.3898], ["S", "4i", 0.3525, 0, 0.9205]], "relaxed_in": "r²SCAN+rVV10", "starting_structure": "a calculated one from the Alexandria database", "slab": {"atoms": 90, "thickness_A": 23.4, "surface_cell": {"a": 3.62, "b": 24.4, "gamma": 90.0}}}, "ground_state": {"method": "r²SCAN+rVV10", "program": "dft", "energy_above_hull_meV_per_atom": 81, "magnetic_order": "antiferromagnetic"}, "notes_on_the_results": {"notes": ["Another cut of this face gives 0.23 J/m².", "The remaining notes are on the crystal's structure and ground state.", "Calculated moments can open a gap as narrow as this crystal's in one that is really a metal, as r²SCAN's do in TaSe₂, though a real gap may also be wider."]}, "run_times": {"this_property": ["The learned potential PET-OMat, first guess at the structure, which DFT may not use (18 atoms): 11 s on 4 vCPUs (Intel Xeon).", "The learned potential PET-OMat, screening and relaxations of candidate slabs, 4 runs: from 1.7 min (at most 96 atoms, 1 face) to 8.0 min (at most 96 atoms, 14 faces) on 16 vCPUs (AMD EPYC), summing to 15 min.", "r²SCAN+rVV10 relaxation in a fixed cell, 8 runs (spin-polarised, cell with vacuum): from 47 s (54 atoms, 14 k-points, 2 steps) to 5.0 min (90 atoms, 7 k-points, 5 steps) on 16 vCPUs, summing to 16 min.", "r²SCAN+rVV10 single point, 15 runs (spin-polarised): from 15 s (18 atoms, 96 k-points) to 8.3 min (90 atoms, 16 k-points, cell with vacuum) on 16 vCPUs (Intel Xeon), summing to 27 min.", "r²SCAN+rVV10 single point with band energies, 5 runs (spin-polarised): from 10 s (18 atoms, 54 k-points, bands at 1 k-point) to 7.2 min (90 atoms, 16 k-points, bands at 15 k-points, cell with vacuum) on 16 vCPUs (Intel Xeon), summing to 20 min.", "r²SCAN+rVV10 single point with band energies (18 atoms, 20 k-points, bands at 1 k-point, spin-polarised): 18 s on 4 vCPUs (Intel Xeon).", "HSE06 single point with band energies, 6 runs (18 atoms, 20 k-points, spin-polarised): from 33 s to 64 s (both of those: bands at 5 k-points) on 16 vCPUs, summing to 5.5 min.", "PBEsol+U single point, 6 runs (18 atoms, 12 k-points, spin-polarised): 13 to 28 s each on 4 vCPUs (Intel Xeon), summing to 2.1 min.", "PBEsol+U search for the lowest filling of the orbitals (18 atoms, 12 k-points, spin-polarised, light settings): 27 s on 4 vCPUs (Intel Xeon).", "HSE06 single point, 4 runs (5 k-points, spin-polarised, cell with vacuum): from 2.0 min (36 atoms) to 14 min (54 atoms) on 16 vCPUs (Intel Xeon), summing to 33 min.", "Together these used 31 vCPU-hours.", "These runs were for 4 cuts of its faces together."]}}